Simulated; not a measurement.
{"formula": "GeSi7O16", "space_group": "P3_121", "property": "band gap under pressure", "method": {"name": "r²SCAN, from cells of slightly less and more volume with the shape and atoms relaxed, at 0 K", "program": "dft", "known_error": "In our tests of r²SCAN on nine mostly stiff crystals without moments, the gap's dE/d ln V was on average 1.0 eV from the measured one and its dE/dP 7 meV per GPa, though a soft crystal's error per GPa can be many times that."}, "notes": ["The remaining notes are on the crystal's structure and ground state.", "The gap in r²SCAN is typically 20 to 30% too narrow, by our tests."], "values": {"gap_slope_with_pressure_meV_per_GPa": 72.8, "gap_slope_with_log_volume_eV": -2.95, "least_direct_gap_slope_with_log_volume_eV": null, "hydrostatic_bulk_modulus_GPa": 40.6}, "structure": {"cell": {"a": 9.863, "c": 10.869}, "sites": [["Ge", "3a", 0.2342, 0, "1/3"], ["Si", "3a", 0.7353, 0, "1/3"], ["Si", "3b", 0.236, 0, "5/6"], ["Si", "3b", 0.7286, 0, "5/6"], ["Si", "6c", 0.2319, 0.5015, 0.3364], ["Si", "6c", 0.2345, 0.501, 0.8372], ["O", "6c", 0.0569, 0.8515, 0.28], ["O", "6c", 0.0657, 0.3689, 0.7857], ["O", "6c", 0.0721, 0.3667, 0.2747], ["O", "6c", 0.0735, 0.8663, 0.7739], ["O", "6c", 0.1336, 0.7057, 0.6092], ["O", "6c", 0.1417, 0.7081, 0.1136], ["O", "6c", 0.2057, 0.6379, 0.3937], ["O", "6c", 0.2106, 0.6373, 0.8961]], "relaxed_in": "r²SCAN", "starting_structure": "an ordered model of a disordered alloy, made by putting other elements into a structure from the Materials Project or the Crystallography Open Database and relaxing it with the learned potential PET-OMat"}, "ground_state": {"method": "r²SCAN", "program": "dft", "energy_above_hull_meV_per_atom": 13, "band_gap_eV": 6.07, "magnetic_order": "none"}, "notes_on_the_results": {"notes": ["With 2% less and more volume (steps of 0.02 in ln V), and the shape and atoms relaxed, the pressure changes by +0.84 and −0.78 GPa, which is a bulk modulus of 40.6 GPa. Each 1% of volume changes a by 0.37% and c by 0.25%.", "The r²SCAN gap changes by +59 meV when squeezed and by −59 meV when stretched, so dE/d ln V is −2.95 eV and dE/dP is 72.8 meV per GPa.", "The least direct gap is given no slope, since the cell folds the bands of a smaller one."]}, "run_times": {"this_property": ["r²SCAN relaxation in a fixed cell, 5 runs (72 atoms, 4×4×4 k-mesh): from 47 s (2 steps) to 99 s (5 steps) on 16 vCPUs (AMD EPYC), summing to 5.8 min.", "r²SCAN single point with band energies, 3 runs (72 atoms, 18 k-points, bands at 32 k-points): 42 to 49 s each on 16 vCPUs (AMD EPYC), summing to 2.3 min.", "Together these used 2.2 vCPU-hours."]}}